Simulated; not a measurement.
{"material": "amorphous SiO₂/largely crystalline HfO₂ with an oxide layer of 75% U and 25% Be", "family": "dipole layers between amorphous silica and largely crystalline hafnia", "design": {"dopant": "Be", "codopant": "U", "share": 75}, "added_cations_1e14_per_cm2": {"Be": 1.81, "U": 5.44}, "method": "Learned potentials made this structure. NEP89 quenched the two films, and PET-MAD relaxed them, and then, with every mass set to 25 u, melted the middle of the stack at 5000 K, held it at 3200 K for 4.5 ps, cooled it to 1400 K in 9 ps and then to 100 K, and relaxed it. r²SCAN at 500 eV (PAW, Γ point, dipole correction) then relaxed it for up to 12 steps, towards 0.12 eV/Å. Atoms tagged 0 stayed where the potentials put them, and those tagged 2 moved as one body. The undoped stacks' and crystalline oxides' values were calculated beforehand in the DFT code, with the same PAW files. A threshold shift is the vacuum step of a blank, which is the same stack with a layer of HfO₂, less this stack's.", "check_against_measurements": "This method missed its check: for six elements, differences between mean shifts were 0.32 V off, where 0.25 was allowed and predicting no change gives 0.44. That supports a large change's direction, and not its size. The other quantities are unchecked. No measured shift was compared for Be. No measured shift was compared for U.", "limits": "There is no silicon channel, gate metal or fixed charge, and the layer was put at the interface by hand. The potentials have no explicit long-range electrostatics. PET-MAD's energies favour large dipoles more than r²SCAN's do, so it probably exaggerates differences between layers. The slab's free faces can set its gap. The melt's height is fixed by an assumed volume for each oxide, which the added thickness mostly repeats.", "note": "This is one small glass. Its step scatters from glass to glass by 0.6 to 1.2 V, depending on the layer, so only the mean of many is a prediction. A state's shares are as the DFT code divides it among the atoms, and another division would give other shares.", "zero_of_the_shifts": "The blank only adds HfO₂ to HfO₂, which should shift nothing, yet its vacuum step lies 0.26 ± 0.05 V from that of the stack with no layer, for an unknown cause. So the zero of these shifts is unsure by about that much, and those from the blank were mostly more negative than the measured ones. This layer's mean shift is negative from the blank and positive from the stack with no layer, so the calculation doesn't show which way it moves a threshold.", "threshold_shift_of_all_cells_V": {"mean": -0.044, "standard_error": 0.062, "cells": 123, "mean_from_the_stack_with_no_layer": 0.228}, "r2SCAN": {"vacuum_step_hafnia_less_silica_eV": -2.162, "slab_gap_eV": 0.932, "highest_filled_state_shares": {"O": 0.95, "Si": 0.04, "Hf": 0.0, "U": 0.0, "Be": 0.02}, "lowest_empty_state_shares": {"O": 0.12, "Si": 0.0, "Hf": 0.01, "U": 0.87, "Be": 0.0}, "threshold_shift_V": 0.535, "largest_force_left_eV_per_angstrom": 0.54, "dopants": {"Be": {"effective_coordination_number": 3.3, "oxygen_bond_angstrom": 1.569, "share_of_its_oxygens_on_Si": 0.71, "share_of_its_oxygens_on_Hf": 0.14}, "U": {"effective_coordination_number": 5.25, "oxygen_bond_angstrom": 2.078, "share_of_its_oxygens_on_Si": 0.19, "share_of_its_oxygens_on_Hf": 0.77}}, "Si_O_Si_bridges": 40, "oxygens_on_one_Si": 16, "O_O_bonds": 0}, "structure_from_the_learned_potentials": {"cell_angstrom": [10.5, 10.5, 30.0], "elements": "O O O Si O Si Si Si O O O O O O Si O Si Si O O O O O O Si O Si O O Si Si Si O Si O O O Si Si O O O O O O O O Si O O O Si O Si O O O O O O Si O Si O Si O Si O Si O Si O O O O O O O Hf O O O O O O Hf Hf Hf O Hf O Hf O O Hf O O O O O O O O O O Hf O O Hf O O O O Hf O Hf Hf O O O O Hf O Hf O O Hf O O O Hf Hf O O Hf Hf Hf Hf O Hf Hf O O Hf U O O U U O U O O O O O O O O O Be O O O O Be U O O U O O", "tags": "1010001111111110011110001100010101011111001110111010111000000010011100001121121121221222111112221212112112221122111122222121122111112122222122211111111111111111111111111111", "positions_angstrom": [[4.456, 8.344, 11.129], [4.009, 0.845, 5.849], [0.694, 0.509, 11.611], [4.506, 9.771, 5.964], [3.148, 3.468, 6.316], [2.521, 4.906, 6.912], [2.634, 6.089, 9.457], [8.965, 2.982, 9.39], [3.92, 2.441, 13.124], [9.233, 5.592, 10.935], [6.186, 0.09, 14.863], [7.999, 2.003, 15.008], [2.084, 7.594, 9.002], [10.323, 0.678, 14.194], [5.098, 3.447, 13.606], [4.399, 2.02, 8.209], [7.486, 9.611, 6.155], [3.878, 1.815, 9.779], [5.521, 2.761, 15.044], [3.665, 0.226, 10.152], [5.042, 10.479, 12.42], [7.993, 0.663, 6.014], [10.472, 0.589, 6.398], [8.596, 8.468, 5.741], [4.814, 9.92, 10.961], [6.379, 6.43, 11.308], [9.773, 7.464, 6.296], [3.448, 8.718, 5.252], [9.188, 4.302, 8.426], [2.418, 2.222, 13.638], [3.411, 1.947, 6.911], [10.297, 7.434, 13.517], [0.634, 7.739, 5.407], [1.043, 2.064, 11.082], [2.069, 1.305, 7.569], [2.338, 0.49, 13.629], [0.665, 6.46, 12.536], [10.163, 0.891, 15.789], [0.169, 6.319, 10.993], [7.701, 3.19, 10.343], [2.666, 6.396, 6.204], [0.243, 10.16, 8.794], [3.178, 4.421, 20.239], [2.355, 2.333, 10.155], [1.304, 5.48, 10.167], [9.349, 5.873, 6.224], [6.038, 9.864, 9.872], [0.805, 10.455, 13.135], [0.014, 7.872, 10.427], [8.902, 1.745, 8.292], [5.041, 2.475, 10.606], [9.834, 4.478, 6.937], [3.892, 6.032, 10.471], [6.545, 1.56, 15.437], [10.27, 2.671, 10.33], [1.863, 9.152, 7.092], [10.144, 7.732, 7.873], [6.03, 9.548, 5.382], [9.42, 3.087, 6.132], [0.948, 4.583, 7.086], [9.185, 1.55, 6.692], [3.348, 5.159, 8.27], [5.128, 7.056, 10.439], [7.209, 9.273, 7.718], [2.166, 7.961, 5.978], [6.428, 1.163, 17.06], [0.576, 8.422, 9.012], [1.356, 2.757, 12.545], [1.078, 0.036, 7.454], [4.611, 9.432, 7.561], [5.838, 8.989, 8.516], [5.655, 7.423, 8.904], [6.426, 5.713, 18.816], [8.108, 4.41, 16.181], [1.821, 4.53, 24.695], [0.49, 8.209, 17.212], [3.257, 2.183, 17.948], [4.26, 1.021, 24.745], [2.178, 9.529, 17.227], [6.393, 8.035, 21.054], [1.856, 2.783, 22.739], [5.919, 4.548, 21.126], [1.82, 1.03, 24.692], [7.072, 8.024, 24.696], [1.005, 9.655, 19.06], [5.697, 4.524, 23.222], [0.449, 4.526, 23.22], [8.366, 6.273, 24.32], [2.832, 7.658, 16.502], [7.19, 2.778, 20.55], [3.288, 1.198, 20.434], [10.16, 8.07, 19.15], [8.332, 1.141, 20.532], [4.262, 4.523, 24.746], [5.697, 1.022, 23.223], [9.51, 1.026, 24.748], [0.86, 1.026, 21.173], [1.858, 9.774, 22.738], [2.744, 4.642, 17.388], [9.513, 4.525, 24.745], [3.662, 10.342, 16.149], [3.471, 9.832, 18.775], [9.829, 2.778, 22.93], [8.996, 6.581, 20.089], [10.206, 6.898, 15.05], [8.364, 9.773, 24.321], [9.834, 9.778, 22.932], [4.581, 2.773, 22.932], [7.23, 10.005, 20.658], [0.609, 8.026, 21.026], [7.107, 6.275, 22.736], [9.832, 6.275, 22.926], [8.975, 6.565, 17.654], [1.904, 2.697, 20.636], [8.452, 9.21, 19.057], [4.394, 10.02, 14.269], [8.363, 2.775, 24.323], [4.582, 9.772, 22.93], [7.108, 9.769, 22.739], [7.072, 4.527, 24.692], [1.822, 8.024, 24.689], [2.183, 9.858, 20.642], [1.858, 6.272, 22.733], [7.47, 9.858, 17.358], [2.181, 2.794, 15.102], [4.582, 6.272, 22.93], [0.446, 1.028, 23.222], [5.877, 1.027, 21.068], [5.174, 5.68, 16.635], [3.7, 6.587, 19.038], [1.505, 2.938, 16.964], [2.264, 6.441, 20.613], [9.514, 8.023, 24.742], [9.083, 10.407, 16.453], [0.449, 8.024, 23.217], [5.7, 8.022, 23.223], [3.113, 6.272, 24.318], [3.112, 2.774, 24.321], [4.262, 8.022, 24.746], [7.113, 6.191, 20.672], [3.114, 9.771, 24.32], [7.106, 2.773, 22.74], [7.069, 1.023, 24.692], [4.142, 6.368, 15.045], [9.793, 4.586, 19.35], [0.683, 4.521, 21.048], [8.769, 7.386, 12.964], [7.765, 5.518, 12.464], [4.508, 4.913, 18.546], [6.074, 10.04, 18.947], [7.606, 6.261, 16.268], [0.594, 8.878, 13.377], [0.766, 2.926, 18.98], [6.336, 3.577, 12.547], [5.634, 2.845, 19.035], [4.497, 4.914, 13.796], [8.468, 3.328, 18.788], [10.089, 2.488, 16.138], [6.736, 6.183, 14.509], [0.921, 6.313, 19.015], [8.779, 3.131, 15.604], [0.229, 4.638, 17.097], [2.201, 5.754, 14.992], [6.983, 8.177, 16.488], [1.092, 0.666, 16.598], [6.371, 2.954, 11.046], [1.214, 6.347, 16.577], [8.854, 4.567, 13.538], [4.39, 8.105, 14.203], [4.656, 1.028, 18.691], [3.156, 8.135, 20.988], [8.472, 4.358, 20.968]]}, "structure_after_r2SCAN": {"cell_angstrom": [10.5, 10.5, 30.0], "elements": "O O O Si O Si Si Si O O O O O O Si O Si Si O O O O O O Si O Si O O Si Si Si O Si O O O Si Si O O O O O O O O Si O O O Si O Si O O O O O O Si O Si O Si O Si O Si O Si O O O O O O O Hf O O O O O O Hf Hf Hf O Hf O Hf O O Hf O O O O O O O O O O Hf O O Hf O O O O Hf O Hf Hf O O O O Hf O Hf O O Hf O O O Hf Hf O O Hf Hf Hf Hf O Hf Hf O O Hf U O O U U O U O O O O O O O O O Be O O O O Be U O O U O O", "tags": "1010001111111110011110001100010101011111001110111010111000000010011100001121121121221222111112221212112112221122111122222121122111112122222122211111111111111111111111111111", "positions_angstrom": [[4.494, 8.468, 11.177], [4.009, 0.845, 5.849], [0.847, 0.793, 11.621], [4.506, 9.771, 5.964], [3.148, 3.468, 6.316], [2.521, 4.906, 6.912], [2.648, 6.113, 9.457], [9.007, 2.981, 9.368], [4.143, 2.639, 13.169], [9.294, 5.688, 11.157], [6.441, 0.69, 14.986], [8.168, 2.695, 14.906], [2.084, 7.603, 8.991], [10.431, 1.144, 14.17], [5.195, 3.845, 13.499], [4.399, 2.02, 8.209], [7.486, 9.611, 6.155], [3.965, 1.962, 9.789], [5.67, 3.382, 15.0], [3.755, 0.406, 10.289], [5.291, 10.659, 12.404], [7.993, 0.663, 6.014], [10.472, 0.589, 6.398], [8.596, 8.468, 5.741], [4.922, 10.038, 10.989], [6.413, 6.637, 11.332], [9.773, 7.464, 6.296], [3.448, 8.718, 5.252], [9.188, 4.302, 8.426], [2.573, 2.604, 13.587], [3.411, 1.947, 6.911], [10.409, 7.815, 13.487], [0.634, 7.739, 5.407], [1.166, 2.312, 11.024], [2.069, 1.305, 7.569], [2.438, 0.886, 13.692], [0.756, 6.762, 12.579], [10.248, 1.68, 15.687], [0.244, 6.446, 11.064], [7.761, 3.141, 10.32], [2.666, 6.396, 6.204], [0.243, 10.16, 8.794], [3.396, 5.23, 20.128], [2.447, 2.524, 10.069], [1.335, 5.542, 10.259], [9.349, 5.873, 6.224], [6.07, 9.892, 9.848], [0.915, 10.84, 13.164], [0.008, 7.93, 10.409], [8.902, 1.745, 8.292], [5.091, 2.706, 10.6], [9.834, 4.478, 6.937], [3.9, 6.132, 10.486], [6.751, 2.252, 15.42], [10.352, 2.813, 10.284], [1.863, 9.152, 7.092], [10.144, 7.732, 7.873], [6.03, 9.548, 5.382], [9.42, 3.087, 6.132], [0.948, 4.583, 7.086], [9.185, 1.55, 6.692], [3.348, 5.159, 8.27], [5.125, 7.162, 10.45], [7.209, 9.273, 7.718], [2.166, 7.961, 5.978], [6.623, 1.973, 17.054], [0.581, 8.445, 8.983], [1.55, 3.089, 12.441], [1.078, 0.036, 7.454], [4.611, 9.432, 7.561], [5.838, 8.989, 8.516], [5.655, 7.423, 8.904], [6.724, 6.555, 18.616], [8.206, 5.08, 16.195], [2.039, 5.394, 24.544], [0.598, 9.042, 17.035], [3.448, 2.976, 17.868], [4.478, 1.885, 24.594], [2.31, 10.368, 17.132], [6.582, 8.887, 20.914], [2.074, 3.647, 22.588], [6.129, 5.418, 20.938], [2.038, 1.894, 24.541], [7.291, 8.888, 24.545], [1.153, 10.489, 18.925], [5.916, 5.388, 23.071], [0.668, 5.39, 23.069], [8.584, 7.137, 24.169], [2.971, 8.476, 16.558], [7.43, 3.613, 20.409], [3.489, 2.032, 20.348], [10.333, 8.9, 18.979], [8.53, 1.967, 20.431], [4.481, 5.387, 24.595], [5.915, 1.886, 23.072], [9.729, 1.89, 24.597], [1.046, 1.876, 21.011], [2.076, 10.638, 22.587], [2.978, 5.394, 17.238], [9.732, 5.389, 24.594], [3.87, 11.135, 16.126], [3.613, 10.673, 18.691], [10.047, 3.641, 22.779], [9.221, 7.464, 20.021], [10.293, 7.397, 15.051], [8.582, 10.636, 24.17], [10.052, 10.642, 22.781], [4.799, 3.636, 22.781], [7.422, 10.824, 20.496], [0.857, 8.883, 20.871], [7.326, 7.139, 22.585], [10.05, 7.139, 22.775], [9.268, 7.209, 17.626], [2.083, 3.523, 20.491], [8.595, 9.996, 18.905], [4.647, 10.616, 14.277], [8.581, 3.638, 24.172], [4.801, 10.636, 22.779], [7.327, 10.633, 22.588], [7.29, 5.391, 24.541], [2.04, 8.887, 24.538], [2.347, 10.678, 20.506], [2.077, 7.135, 22.582], [7.553, 10.577, 17.198], [2.407, 3.397, 14.96], [4.801, 7.136, 22.778], [0.665, 1.892, 23.071], [6.056, 1.873, 20.837], [5.376, 6.32, 16.538], [4.033, 7.341, 18.976], [1.667, 3.703, 16.78], [2.491, 7.315, 20.503], [9.732, 8.887, 24.591], [9.177, 11.254, 16.458], [0.668, 8.888, 23.066], [5.919, 8.886, 23.072], [3.332, 7.136, 24.167], [3.331, 3.638, 24.17], [4.481, 8.886, 24.595], [7.322, 7.069, 20.506], [3.332, 10.635, 24.169], [7.324, 3.637, 22.588], [7.288, 1.887, 24.541], [4.514, 6.82, 14.791], [10.01, 5.452, 19.214], [0.896, 5.359, 20.9], [8.864, 7.731, 12.938], [7.814, 5.898, 12.596], [4.728, 5.634, 18.488], [6.21, 10.774, 18.812], [7.75, 6.869, 16.316], [0.682, 9.264, 13.378], [0.959, 3.788, 18.826], [6.47, 3.926, 12.48], [5.829, 3.716, 18.909], [4.517, 5.288, 13.553], [8.712, 4.143, 18.697], [10.286, 3.31, 15.834], [6.747, 6.63, 14.394], [1.163, 7.155, 18.886], [8.965, 3.994, 15.146], [0.468, 5.431, 16.934], [2.492, 6.603, 14.88], [7.23, 8.741, 16.425], [1.186, 1.488, 16.53], [6.445, 3.16, 11.012], [1.475, 7.147, 16.492], [8.964, 4.998, 13.832], [4.605, 8.705, 14.309], [4.833, 1.832, 18.637], [3.395, 8.986, 20.833], [8.702, 5.226, 20.824]]}, "run_times": ["melt and quench of 2 cells with the learned potential PET-MAD, 64 runs (172 atoms): 2,895 to 4,950 s each on 4 vCPUs (AMD EPYC, Intel Xeon).", "r²SCAN relaxation, 128 runs (172 atoms): 465 to 4,455 s each on 16 vCPUs (AMD EPYC, Intel Xeon).", "HSE06 single point, 4 runs (172 atoms): 569 to 924 s each on 16 vCPUs (AMD EPYC)."]}